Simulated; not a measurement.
{"film": "amorphous In–Ga–Zn oxide (In:Ga:Zn = 2:3:1)", "defect": "an added H₂ molecule", "method": "Plane-wave PAW DFT in our DFT code, at the one k-point (¼, ¼, ¼) and at the film's own fixed lattice. r²SCAN found the structures, with the middle of a smooth cutoff at 330 eV in the searches and then at 540 eV. HSE06, DD-PBE0 and HISS are single points at those structures, at 510 eV. DD-PBE0 has 1/ε∞ = 0.282 of exact exchange, by the film's calculated ε∞, and HISS is a double range-separated hybrid. An even number of electrons was relaxed without spin, and then tested for a lower magnetic state in r²SCAN, but in the hybrids only at saddles with a narrow gap. \"HSE06, relaxed\" is no single point, but has each structure converged again in HSE06. At each charge DFT relaxed starting structures about the site, and for a full shell that stayed there a learned potential proposed more. The lowest form at the site was taken, which needn't be the lowest in the cell. Where hops were searched, it then settled, step by step, into any lower minimum that it reaches with its electrons kept, either over less than 0.2 eV or, if that minimum is no hop away, by a way no higher than its lowest hop. Values are for the settled form unless they say otherwise. Only intact H₂ was searched, and a split pair may lie lower. Its turning is treated as a harmonic vibration, which is crude in a wide void. A formation energy has the Fermi level at the conduction edge, counts O from ½O₂ and H from ½H₂ at rest, and has Kumagai and Oba's correction for a charge's images. A level (q/q′) is the Fermi level at which those charges tie. Levels are counted from the same method's conduction edge in the perfect cell, with its atoms at rest, so a negative one is in the gap and a positive one in the band. A hop moves an O or H by over 1.5 Å to another site, or changes what an H is bonded to. It keeps any trapped electrons at every minimum and saddle on its way, and in r²SCAN has a barrier back of at least 0.15 eV. Its barrier is r²SCAN's highest saddle over the start, with no zero-point energy or correction for images. Where it has several, those within 0.1 eV of that one were tested too, and some lower ones, as where its prefactor is large. Its rate adds the waiting time over any of them that lengthens the wait by a quarter or more in some method. An untested one may still be the slowest. A rate is along that one way, and counts no time in any minimum but the start. A hop's end may fall further. A single hop may be undone, so these aren't the activation energies of diffusion. Rates are from harmonic transition-state theory with quantum modes and no thermal expansion, times Skodje and Truhlar's tunnelling factor for a parabolic barrier. A prefactor is one saddle's rate divided by exp(−barrier/kT), so it includes the zero-point energy, which the barrier leaves out. Every method's rate has r²SCAN's prefactor, in which any other mode within 15 cm⁻¹ of zero counts as 15. A site that has no such form, as one that traps nothing, has no value. A hop is a site's lowest of its sort in r²SCAN, even where the defect would sooner ionise. A site has no value where none of that sort was converged, and may have none where its search suggests a lower one, so those that have one needn't be typical. Nor has it one in a method in which the hop is shallow, with a filled level at its start or a counted saddle over the conduction edge or within 0.3 eV of it. Two sites of a cell that give the same values, as where they lead to one form, count once. Each quantity is over the sites that have it in all the methods shown, and a method that lacks over a fifth of its sites isn't shown. Sites are grouped by the metals about the vacant site, the hydroxyl's O or the hydride, and for a level about the O that was taken out.", "film's_making": "The film is modelled by 8 cubic, periodic and stoichiometric cells of 174 atoms, with no surface and no hydrogen of their own. A learned potential cooled each from a melt, at 10 K/ps from 1,900 to 700 K, at no pressure. r²SCAN relaxed the cells to zero pressure, though a cube keeps a shear stress of about 1 GPa, and aged them: it put a vacancy (neutral, and +2) or a proton at each O, or a hydride beside each metal atom, relaxed, undid that and relaxed again, and kept any form that was over 0.04 eV lower with no O–O or metal–metal bond. A wider search can still find lower ones. A sputtered or ALD film isn't made so, and its structure may differ.", "known_errors": {"levels": "At 34 sites r²SCAN's search was repeated with twice the effort and another seed. Of their 60 forms, 49 kept their energy within 0.05 eV. Seven came out lower, by up to 0.4 eV (about 30% of r²SCAN's gap), and four higher, by up to 0.75. Forms in five compositions were relaxed again in cells eight times as large, in r²SCAN at the lower cutoff and with no new search. Some bare vacancies then gave their electrons to the band, and fell by 0.4 to 1.5 eV (30% of r²SCAN's gap or more), so the small cell can hold forms that a film wouldn't. They were all three neutral ones whose filled level lay within 0.3 eV of the conduction edge, three of 13 from there to 0.7, and seven of nine at +1 within 0.6, but none of 13 deeper forms. With electrons kept at the defect, 39 levels moved by 0.05 eV (root mean square; 4% of that gap), and 81 formation energies by 0.06, but 20 others, in which more than five atoms move over 0.5 Å, by 0.18 (15%). At the same structures, 16 r²SCAN levels differed in VASP by 0.04 eV, and 40 formation energies by 0.07 (root mean squares; 3 and 5% of the gap). From each method's conduction edge, 29 levels lay on average 0.57 eV higher in r²SCAN than in the RPA with G₀W₀'s edge, and 0.40 higher in HSE06 (19 and 14% of G₀W₀'s gap). DD-PBE0's and HISS's differed from the RPA's by 2 and 5% of it (root mean squares), though their gaps are 17% wider.", "hops": "At 34 sites r²SCAN's search was repeated with twice the effort and another seed. Of their 50 lowest barriers, 37 stayed within 0.05 eV. The rest moved by a median of 24%, and three several-fold, mostly as the defect began in another form. At the full cutoff and with opposite finite differences, 12 hops' r²SCAN prefactors moved by 0.08 of a decade (root mean square; 20%), but the harmonic approximation itself wasn't tested. Converged again in cells eight times as large, in r²SCAN at the lower cutoff, 61 barriers moved by 0.10 eV (root mean square; 12% of their mean), and most where the defect rearranges the film widely. Nine more had saddles whose filled level lay over r²SCAN's conduction edge or within 0.3 eV of it, and at least four of those ionised. Even with their electrons kept at the defect, the nine fell by 25% on average (17% in HSE06 at those structures), and two by over 75%. At the same structures, 31 r²SCAN barriers differed in VASP by 0.05 eV (root mean square; 6%). Against the RPA at the same structures, 36 barriers of defects with H were on average 12% lower in r²SCAN, and 7 to 8% in HSE06 and DD-PBE0, while HISS's scattered by 12%. For 24 of bare vacancies, the root mean square difference was 5% in HSE06 and DD-PBE0, 10% in r²SCAN and 14% in HISS."}, "lab_check": {"levels": "We found no measured energy of H₂ in such a film, so that is unchecked. In crystalline ZnO, r²SCAN's harmonic H–H stretch was 1.4% under the one that measured lines imply.", "hops": "We found no measured barrier or rate that is known to be this defect's, so these values are unchecked. Models of films' anneals and transistors' drift that were built on like calculations have missed their tests against measurements."}, "density_g/cm³": 5.81, "sites": "8 in 8 cells, each chosen beside its cell's widest void", "mean_gap_eV": {"r²SCAN": 1.55, "HSE06": 2.67, "DD-PBE0": 3.68, "HISS": 3.62, "HSE06, relaxed": 2.73}, "the formation energy at charge 0, where H₂ stays whole, in eV": {"sites": 8, "mean": {"r²SCAN": 0.16, "HSE06": 0.27, "DD-PBE0": 0.25, "HISS": 0.21, "HSE06, relaxed": 0.27}, "standard_deviation": {"r²SCAN": 0.15, "HSE06": 0.15, "DD-PBE0": 0.15, "HISS": 0.14, "HSE06, relaxed": 0.15}, "least": {"r²SCAN": -0.08, "HSE06": 0.0, "DD-PBE0": -0.01, "HISS": -0.02, "HSE06, relaxed": -0.01}, "most": {"r²SCAN": 0.44, "HSE06": 0.54, "DD-PBE0": 0.52, "HISS": 0.47, "HSE06, relaxed": 0.55}}, "the barrier of the lowest hop found at charge 0 (from H₂ to one H on metal and a hydroxyl), in eV": {"sites": 8, "mean": {"r²SCAN": 0.6, "HSE06": 0.62, "DD-PBE0": 0.63, "HISS": 0.68, "HSE06, relaxed": 0.63}, "standard_deviation": {"r²SCAN": 0.26, "HSE06": 0.25, "DD-PBE0": 0.26, "HISS": 0.3, "HSE06, relaxed": 0.25}, "least": {"r²SCAN": 0.36, "HSE06": 0.34, "DD-PBE0": 0.32, "HISS": 0.26, "HSE06, relaxed": 0.38}, "most": {"r²SCAN": 1.06, "HSE06": 1.06, "DD-PBE0": 1.09, "HISS": 1.21, "HSE06, relaxed": 1.07}}, "log10 of the rate per second of the lowest hop found at charge 0 (from H₂ to one H on metal and a hydroxyl), at 100 °C": {"sites": 8, "mean": {"r²SCAN": 4.5, "HSE06": 4.3, "DD-PBE0": 4.1, "HISS": 3.4, "HSE06, relaxed": 4.1}, "standard_deviation": {"r²SCAN": 3.5, "HSE06": 3.3, "DD-PBE0": 3.3, "HISS": 3.7, "HSE06, relaxed": 3.3}}, "log10 of the rate per second of the lowest hop found at charge 0 (from H₂ to one H on metal and a hydroxyl), at 250 °C": {"sites": 8, "mean": {"r²SCAN": 6.5, "HSE06": 6.4, "DD-PBE0": 6.3, "HISS": 5.8, "HSE06, relaxed": 6.3}, "standard_deviation": {"r²SCAN": 2.5, "HSE06": 2.4, "DD-PBE0": 2.4, "HISS": 2.6, "HSE06, relaxed": 2.4}}, "log10 of the rate per second of the lowest hop found at charge 0 (from H₂ to one H on metal and a hydroxyl), at 400 °C": {"sites": 8, "mean": {"r²SCAN": 7.7, "HSE06": 7.6, "DD-PBE0": 7.5, "HISS": 7.1, "HSE06, relaxed": 7.5}, "standard_deviation": {"r²SCAN": 2.0, "HSE06": 1.9, "DD-PBE0": 1.9, "HISS": 2.0, "HSE06, relaxed": 1.9}}, "the barrier of the lowest hop found at charge 0 (H₂ moves to another place), in eV": {"sites": 8, "mean": {"r²SCAN": 1.01, "HSE06": 1.01, "DD-PBE0": 1.01, "HISS": 1.05, "HSE06, relaxed": 1.01}, "standard_deviation": {"r²SCAN": 0.46, "HSE06": 0.45, "DD-PBE0": 0.46, "HISS": 0.51, "HSE06, relaxed": 0.45}, "least": {"r²SCAN": 0.32, "HSE06": 0.29, "DD-PBE0": 0.29, "HISS": 0.26, "HSE06, relaxed": 0.31}, "most": {"r²SCAN": 1.57, "HSE06": 1.57, "DD-PBE0": 1.58, "HISS": 1.66, "HSE06, relaxed": 1.57}}, "log10 of the rate per second of the lowest hop found at charge 0 (H₂ moves to another place), at 100 °C": {"sites": 8, "mean": {"r²SCAN": -1.3, "HSE06": -1.2, "DD-PBE0": -1.3, "HISS": -1.8, "HSE06, relaxed": -1.2}, "standard_deviation": {"r²SCAN": 6.2, "HSE06": 6.0, "DD-PBE0": 6.1, "HISS": 6.7, "HSE06, relaxed": 6.0}}, "log10 of the rate per second of the lowest hop found at charge 0 (H₂ moves to another place), at 250 °C": {"sites": 8, "mean": {"r²SCAN": 2.7, "HSE06": 2.7, "DD-PBE0": 2.7, "HISS": 2.3, "HSE06, relaxed": 2.7}, "standard_deviation": {"r²SCAN": 4.4, "HSE06": 4.3, "DD-PBE0": 4.4, "HISS": 4.8, "HSE06, relaxed": 4.2}}, "log10 of the rate per second of the lowest hop found at charge 0 (H₂ moves to another place), at 400 °C": {"sites": 8, "mean": {"r²SCAN": 4.9, "HSE06": 4.9, "DD-PBE0": 4.9, "HISS": 4.6, "HSE06, relaxed": 4.9}, "standard_deviation": {"r²SCAN": 3.4, "HSE06": 3.3, "DD-PBE0": 3.4, "HISS": 3.7, "HSE06, relaxed": 3.3}}}